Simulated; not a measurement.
{"formula": "MgZrIn2", "space_group": "P4/mmm", "property": "Bader charges", "method": {"name": "r²SCAN, with Bader's analysis of the density", "program": "our DFT code", "known_error": "In our tests on over 100 crystals, our DFT code's and VASP's mean charges of an element differed by 0.01 e in the median, and by about 0.3 e at most, in perchlorates, where our DFT code's match a calculation with all the electrons."}, "notes": ["A Bader charge is not an oxidation state: in a salt it's usually smaller, and in an alloy it also counts how the atoms share the space.", "Our own script averages the atoms' charges, and gives any maximum of the density on a bond between two like atoms of a non-metal or metalloid to those atoms.", "Electrons between the atoms, as in an electride, count as an atom's unless the density has a maximum there."], "structure": {"cell": {"a": 4.457, "c": 4.319}, "sites": [["Mg", "1a", 0, 0, 0], ["Zr", "1c", 0.5, 0.5, 0], ["In", "2e", 0, 0.5, 0.5]], "relaxed_in": "r²SCAN", "starting_structure": "a calculated one from the Alexandria database"}, "values": {"mean_charges_e": {"Mg": 1.48, "Zr": 0.82, "In": -1.15}, "mean_basin_volumes_Å3": {"Mg": 6.8, "Zr": 20.1, "In": 29.5}}, "ground_state": {"method": "r²SCAN", "program": "our DFT code", "energy_above_hull_meV_per_atom": 0, "magnetic_order": "none"}, "run_times": {"this_property": ["Our DFT code, r²SCAN single point with Bader charges (4 atoms, 2,420 k-points): 16 s on 4 vCPUs (AMD EPYC)."]}}